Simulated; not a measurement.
{"formula": "Zn(AsF6)F", "space_group": "Imma", "property": "spin–orbit splittings at the band edges", "method": {"name": "r²SCAN with spin–orbit coupling", "program": "dft", "known_error": "In our tests on 11 semiconductors with no atom heavier than tellurium, r²SCAN's split-off energies were typically 5% under the measured ones (in Carrier and Wei, arXiv:cond-mat/0403409), while its gaps are usually too narrow, and its spin splittings have had only one test against measurement (Sakano et al., arXiv:1205.3005)."}, "notes": ["The bands, and so the gap, were made self-consistent with spin–orbit coupling, with no atom moved.", "The crystal has an inversion, which with time reversal keeps every level twofold, so no band's spins are split.", "The remaining notes are on the crystal's structure and ground state.", "The gap of a halide in r²SCAN is typically 25 to 35% too narrow, by our tests."], "structure": {"cell": {"a": 7.064, "b": 10.792, "c": 6.656}, "sites": [["Zn", "4c", 0.25, 0.25, 0.25], ["As", "4a", 0, 0, 0], ["F", "4e", 0, 0.25, 0.3457], ["F", "8h", 0, 0.0249, 0.7475], ["F", "16j", 0.1768, 0.1141, 0.0288]], "relaxed_in": "r²SCAN", "starting_structure": "a guess, made by putting other elements into another crystal's structure, and relaxing or resizing it with learned potentials"}, "values": {"r²SCAN_gap_without_the_coupling_eV": 4.58, "r²SCAN_gap_with_the_coupling_eV": 4.57, "valence_top_at": "Γ", "conduction_bottom_at": "Γ", "valence_spin_splitting_meV": 0, "valence_spin_splitting_coefficient_α_eV_Å": 0, "conduction_spin_splitting_meV": 0, "conduction_spin_splitting_coefficient_α_eV_Å": 0}, "ground_state": {"method": "r²SCAN", "program": "dft", "energy_above_hull_meV_per_atom": 1, "magnetic_order": "none"}, "notes_on_the_results": {"notes": ["Without the coupling, neither edge is a threefold level that lies clear of the other bands, so no split-off energy is given."]}, "run_times": {"this_property": ["r²SCAN+SOC single point with band energies (18 atoms, 48 k-points, with a search for the band edges over many further k-points): 11 s on 16 vCPUs (AMD EPYC)."]}}